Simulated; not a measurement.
{"formula": "Ag2CdSiSe4", "space_group": "I-42m", "property": "lattice thermal conductivity", "of": {"temperature_K": 600}, "method": {"name": "the phonons' Boltzmann equation with three-phonon, four-phonon and isotope scattering, and wave-like tunnelling between branches, on forces from r²SCAN+rVV10", "program": "The DFT code, phono3py 4.13 and FourPhonon 1.3, with our own scripts for the force constants", "known_error": "In our tests near 300 K, some in PBEsol, crystals that were too anharmonic for this method or had imaginary modes came out at 0.3 to 4 times the measured value."}, "notes": ["The crystal is taken as perfectly ordered, and any mixing of its elements on one kind of site, as in a solid solution, would usually lower the conductivity, and greatly if their masses differ widely.", "Wavevectors q are in the reciprocal axes of the conventional cell.", "The remaining notes are on the crystal's structure and ground state.", "Another structure of this formula, one from our own calculations in space group I-4, lies 12 meV per atom below the crystal.", "r²SCAN+rVV10 puts Cu's and Ag's filled d levels too high, so such a compound's gap is typically 0.6 to 1.1 eV too narrow, and can close."], "caution": "Some of these results are doubtful; see the notes after them.", "values": {"conductivity_W_per_m_K": null}, "structure": {"cell": {"a": 5.805, "c": 12.01}, "sites": [["Ag", "4d", 0, 0.5, 0.25], ["Cd", "2a", 0, 0, 0], ["Si", "2b", 0, 0, 0.5], ["Se", "8i", 0.2217, 0.2217, 0.3846]], "relaxed_in": "r²SCAN+rVV10", "starting_structure": "a calculated one, made by putting other elements into a structure from the Materials Project or the Crystallography Open Database and relaxing it with the learned potential PET-OMat"}, "ground_state": {"method": "r²SCAN+rVV10", "program": "dft", "energy_above_hull_meV_per_atom": 30, "magnetic_order": "none"}, "notes_on_the_results": {"notes": ["The conductivity isn't settled, since in displacements as large as thermal motion's at 600 K the cubic forces are 31.8% of the harmonic ones, and we trust force constants of the lattice at rest only up to 30%. The fitted force constants give no imaginary phonon.", "Its phonons' widths are on average 32.7% of their frequencies, counting none as over 100%, where we trust this perturbation theory only up to 8%. Without four-phonon scattering, whose calculated rates are unsure once they are so high, the mean width would be 16.4%. The solution itself came to 0.35 W/(m K), as a mean over directions. That and the figures below may be far off, and count as no values. In our tests, crystals that were too anharmonic mostly came out at 0.4 to 0.9 times their measured conductivities, but CuI at 4 times. The force constants were fitted to the forces in 140 randomly displaced supercells, with Born charges found by perturbation theory with r²SCAN.", "By direction, the solution came to 0.36 W/(m K) in the plane of a and b, and 0.32 along c.", "The heat capacity is 1.61 MJ/(m³ K). In displacements as large as classical thermal motion's, the cubic forces are 32% of the harmonic ones. The strongest bonds set that figure, which says little of a loosely held atom. Over all the modes, most of which carry little heat, the phonons' widths are on average 32.7% of their frequencies, and would be 16.4% without four-phonon scattering. Four-phonon collisions make 51% of the scattering of those that carry the heat.", "Half of the heat is carried by phonons below 52 cm⁻¹, and nine tenths below 132, in a spectrum that reaches 426 and whose widest gap runs from 223 to 381. Half is carried by free paths of over 0.59 nm, in modes that hold 3.6% of the heat capacity. Half is carried by phonons that are faster than 1.1 km/s, and half by those that live longer than 0.43 ps. These medians follow whichever modes still carry the heat, so more scattering can raise them.", "By frequency, in steps of 20 cm⁻¹ from zero, the shares of the heat are 23, 21, 11, 19, 12, 0, 4, 1, 2 and 1%, with 4% above 200. By branch, counted from the lowest at each wavevector, the first 6 carry 7, 20, 9, 3, 5 and 8%, and the other 18 together 48%.", "These are the 8 modes with the largest shares of the heat on this mesh of 1,210 wavevectors, each with its number of equivalent wavevectors, its frequency, speed and lifetime, and their joint share: branch 2 at q = (1/11, 0, 0), ×4, 9 cm⁻¹, 1.8 km/s, 10 ps, 6.3%; branch 2 at q = (2/11, 1/11, 1/5), ×16, 18 cm⁻¹, 1.6 km/s, 1.3 ps, 1.5%; branch 1 at q = (1/11, 0, 1/5), ×8, 10 cm⁻¹, 1.1 km/s, 3.8 ps, 1.5%; branch 2 at q = (1/11, 1/11, 0), ×4, 14 cm⁻¹, 1.9 km/s, 2.5 ps, 1.5%; branch 3 at q = (1/11, 0, 0), ×4, 18 cm⁻¹, 3.1 km/s, 0.78 ps, 1.4%; branch 2 at q = (2/11, 1/11, 0), ×8, 21 cm⁻¹, 1.6 km/s, 1.8 ps, 1.2%; branch 2 at q = (2/11, 0, 0), ×4, 18 cm⁻¹, 1.7 km/s, 3.1 ps, 1.2%; branch 5 at q = (1/11, 0, 1/5), ×8, 29 cm⁻¹, 2.7 km/s, 0.49 ps, 1.2%. The modes nearest Γ also stand for the longer waves that the mesh misses, so their shares, and those of the lowest frequencies, depend on the mesh. The four-phonon rates are sampled at random, so the lifetime and share of a mode that is scattered mostly that way can be far off.", "It would be 28% higher without four-phonon scattering, the same with one isotope of each element, and the same by relaxation times, which treat every collision as resisting the flow. Tunnelling between modes gives 81% of it, or 0.28 W/(m K), which is left out of the shares of the heat above. In grains of 100 nm, whose walls scatter every phonon, it is 0.34 W/(m K), or 97% as much. Of the heat in those grains, tunnelling aside, half is carried below 53 cm⁻¹ and nine tenths below 133, and the lowest three branches carry 35%. With the bulk crystal's tunnelling, the conductivity within such a grain is 0.36 W/(m K) along a, 0.36 along b and 0.32 along c. Tunnelling isn't calculated again for the mean values without four-phonon scattering, with one isotope of each element and in grains, but is held at 0.28 W/(m K).", "By the fitted force constants, the lowest optical mode at Γ is 23 cm⁻¹, moving the atoms mostly perpendicular to c, with 37% of its kinetic energy on Ag, 33% on Cd and 30% on Se; and the lowest mode of the waves that double the cell, at the zone-boundary point q = (0, 0, 1), is 8 cm⁻¹, with 69% of its kinetic energy on Ag and 31% on Se. Under 40 cm⁻¹ the fit can be off by tens of cm⁻¹, and can hide a weak instability.", "At 600 K its phonons are strongly damped. Heat then also shifts their frequencies, which is left out, and can change the value by a third or more.", "In its harmonic spectrum, by frozen waves, a mode at Γ or on the zone's boundary is too soft, beside the calculation's noise, to be sure of its frequency or that it's real."]}, "run_times": {"this_property": ["Drawing of randomly displaced supercells: 1 s on 4 vCPUs (AMD EPYC).", "r²SCAN+rVV10 single point, 116 runs: from 10 s (40 atoms, 6 k-points) to 29 s (24 atoms, 32 k-points) on 16 vCPUs (AMD EPYC), summing to 29 min.", "r²SCAN+rVV10 single point, 28 runs (24 atoms): from 18 s (9 k-points) to 31 s (12 k-points) on 4 vCPUs (AMD EPYC), summing to 12 min.", "r²SCAN DFPT permittivity and Born charges with their ground state (8 atoms, 147 k-points, 8×8×8 k-mesh for the density and further k-points of its own for the field's response): 89 s on 16 vCPUs (AMD EPYC).", "phono3py and FourPhonon, phonon Boltzmann transport with three-phonon scattering and randomly sampled four-phonon processes, after a fit of force constants to given forces (8 atoms, 1,210 three-phonon q-points): 2.1 min on 16 vCPUs (AMD EPYC).", "Together these used 9.6 vCPU-hours."]}}